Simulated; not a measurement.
{"formula": "Sc5MgNi4", "space_group": "P4/mmm", "property": "Bader charges", "method": {"name": "r²SCAN, with Bader's analysis of the density", "program": "our DFT code", "known_error": "In our tests on over 100 crystals, our DFT code's and VASP's mean charges of an element differed by 0.01 e in the median, and by about 0.3 e at most, in perchlorates, where our DFT code's match a calculation with all the electrons."}, "notes": ["Sites are numbered by element in the order of the structure's list, and are given only where an element's atoms differ by 0.05 e or more.", "A Bader charge is not an oxidation state: in a salt it's usually smaller, and in an alloy it also counts how the atoms share the space.", "Our own script averages the atoms' charges, and gives any maximum of the density on a bond between two like atoms of a non-metal or metalloid to those atoms.", "Electrons between the atoms, as in an electride, count as an atom's unless the density has a maximum there."], "values": {"mean_charges_e": {"Sc": 1.4, "Mg": -0.2, "Ni": -1.7}, "charges_of_unlike_sites_e": {"Sc1": 1.48, "Sc2": 1.49, "Sc3": 1.27, "Ni1": -1.5, "Ni2": -1.9}, "mean_basin_volumes_Å3": {"Sc": 12.0, "Mg": 23.8, "Ni": 22.1}}, "structure": {"cell": {"a": 3.153, "c": 17.341}, "sites": [["Sc", "1a", 0, 0, 0], ["Sc", "2g", 0, 0, 0.1812], ["Sc", "2g", 0, 0, 0.3601], ["Mg", "1d", 0.5, 0.5, 0.5], ["Ni", "2h", 0.5, 0.5, 0.0905], ["Ni", "2h", 0.5, 0.5, 0.2738]], "relaxed_in": "r²SCAN", "starting_structure": "a calculated one from the Alexandria database"}, "ground_state": {"method": "r²SCAN", "program": "our DFT code", "energy_above_hull_meV_per_atom": 5, "magnetic_order": "none"}, "run_times": {"this_property": ["Our DFT code, r²SCAN single point with Bader charges (10 atoms, 484 k-points): 28 s on 4 vCPUs (AMD EPYC)."]}}